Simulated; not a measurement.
{"formula": "NbFe2", "space_group": "P6_3/mmc", "property": "relaxed structure and ground state", "method": {"name": "rVV10", "program": "VASP 6.6.1", "in_general": "The crystal is relaxed with density functional theory in VASP, a plane-wave PAW code, using rVV10, a nonlocal van der Waals functional, with spin. DFT starts from a learned potential's guess (PET-MAD or PET-OMat) where that lies near the starting structure, and from the starting structure too where the guess goes far. A few collinear magnetic orders are tried wherever a moment survives, and the relaxation keeps the starting symmetry unless such an order lowers it. All this is at 0 K, for perfectly ordered crystals, without zero-point energy, spin–orbit coupling or a Hubbard U. VASP gives the energies, forces and stresses, and our own optimiser moves the atoms and the cell, with the stress corrected for the finite cutoff.", "caveats": ["This functional's exchange is a GGA's, which makes a magnetic insulator's gap far too narrow, or closes it. In our test rev-vdW-DF2 gave NiCl₂ 1.0 eV, where HSE06 gave 4.2."]}, "notes": ["This functional's exchange is a GGA's, which makes a magnetic insulator's gap far too narrow, or closes it. In our test rev-vdW-DF2 gave NiCl₂ 1.0 eV, where HSE06 gave 4.2."], "values": {"volume_Å3_per_atom": 13.11, "density_g_per_cm3": 8.64, "formation_energy_eV_per_atom": -0.169, "band_gap_eV": 0.0, "magnetic_order": "ferrimagnetic", "net_spin_moment_μB_per_formula_unit": 0.42, "largest_atomic_spin_moment_μB": 1.37}, "structure": {"cell": {"a": 4.793, "c": 7.911}, "sites": [["Nb", "4f", "1/3", "2/3", 0.0662], ["Fe", "2a", 0, 0, 0], ["Fe", "6h", 0.8293, 0.6586, 0.25]], "relaxed_in": "rVV10", "starting_structure": "a calculated one from the Materials Project", "before_relaxation": {"space_group": "P6_3/mmc", "cell": {"a": 4.777, "c": 8.078}, "sites": [["Nb", "4f", "1/3", "2/3", 0.0669], ["Fe", "2a", 0, 0, 0], ["Fe", "6h", 0.8297, 0.6594, 0.25]]}}, "notes_on_the_results": {"notes": ["Relaxed NbFe₂: space group P6_3/mmc, 12 atoms in the primitive cell, 13.11 Å³ per atom, 8.64 g/cm³", "Neighbours: Nb has 12 Fe (6 at 2.80, 3 at 2.82 and 3 at 2.84 Å) and 4 Nb (1 at 2.91 and 3 at 2.96 Å). Fe1 has 6 Fe at 2.43 Å and 6 Nb at 2.82 Å [icosahedron]. Fe2 has 6 Fe (2 at 2.34, 2 at 2.43 and 2 at 2.45 Å) and 6 Nb (4 at 2.80 and 2 at 2.84 Å) [icosahedron].", "Formation energy: −0.169 eV per atom, from bcc Nb (space group Im-3m) and ferromagnetic bcc Fe (space group Im-3m).", "Magnetism: undecided, since the lowest states are too close to rank with confidence. One has a net moment of 0.8 μB per formula unit, and the results here are for another, which is ferrimagnetic, with a net moment of 0.42 μB per formula unit (μ₀M = 0.123 T). Spins are parallel out to 2.34 Å, and opposed in all of the Fe1–Fe2 pairs at 2.43 Å and in none of the Fe2–Fe2 pairs at 2.45 Å. The moments within atomic spheres, whose radii are about 0.4 of each atom's shortest bond and so grow with it, are Nb −0.10, Fe1 −1.37, Fe2 0.83 μB.", "This is the lowest state found from 29 collinear starts (two more did not converge). On the structure relaxed from parallel spins, rougher runs with fewer k-points give the states these energies in meV per Fe, by the share of pairs that are opposed: this order (none of Fe2–Fe2 at 2.34 Å, all of Fe1–Fe2 at 2.43 Å, none of Fe1–Fe1 at 3.96 Å and none of Fe2–Fe2 at 4.20 Å), 0; none of Fe2–Fe2 at 2.34 Å, half of Fe1–Fe2 at 2.43 Å, none of Fe1–Fe1 at 3.96 Å and all of Fe2–Fe2 at 4.20 Å, +5.9; none of Fe2–Fe2 at 2.34 Å, half of Fe1–Fe2 at 2.43 Å, all of Fe1–Fe1 at 3.96 Å and all of Fe2–Fe2 at 4.20 Å, +7.3. Some spins of a parallel start turned over by themselves, so there is no relaxed parallel state to compare with. The list leaves out further states, from +7.5 up.", "Band gap (rVV10): none, so it is a metal. The density of states at the Fermi level, averaged over about 0.1 eV, is 1.01 per eV per atom. Its spin polarisation is 15%, in favour of the majority spin."]}, "run_times": {"this_calculation": ["VASP, rVV10 single point, 37 runs (12 atoms): from 3.3 min (196 k-points, light settings) to 1.8 h (196 k-points, spin-polarised, light settings) on 16 vCPUs, summing to 7.4 h.", "VASP, rVV10 single point, 2 runs (24 atoms, 96 k-points, spin-polarised, light settings): 20 to 21 min each on 32 vCPUs (AMD EPYC).", "The learned potential PET-OMat, finite-difference Hessian to precondition DFT's relaxation, 9 runs: from 9 s (12 atoms) to 15 s (24 atoms) on 4 vCPUs, summing to 1.8 min.", "VASP, rVV10 relaxation, 6 runs (12 atoms, spin-polarised): from 23 min (144 k-points, 5 steps) to 3.1 h (144 k-points, 8 steps) on 16 vCPUs (AMD EPYC), summing to 7.4 h.", "VASP, rVV10 relaxation, 2 runs (24 atoms, 60 k-points, spin-polarised): 2.1 h (10 steps) and 4.9 h (23 steps) on 32 vCPUs (Intel Xeon).", "VASP, rVV10 single point, with its SCF unconverged, 4 runs (24 atoms, 96 k-points, spin-polarised, light settings): 2.4 to 3.2 h each on 32 vCPUs, summing to 11 h.", "VASP, check of an input that wasn't run, unfinished, 2 runs: 2 s each on 32 vCPUs.", "VASP, check of an input that wasn't run, unfinished, 2 runs: 2 s each on 16 vCPUs (AMD EPYC).", "VASP, rVV10 relaxation, with its SCF unconverged, 3 runs (12 atoms, spin-polarised): from 67 min (196 k-points) to 76 min (144 k-points) on 16 vCPUs, summing to 3.6 h.", "VASP, rVV10 single point with band energies (12 atoms, 320 k-points, bands at 88 k-points, spin-polarised): 18 min on 16 vCPUs (AMD EPYC).", "Together these used 883 vCPU-hours."]}}